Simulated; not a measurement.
{"fragment": "Rh(PF3)", "formula": "RhPF3", "face": "RhAl(110)", "about": "Part of a network of reactions for the thermal atomic layer deposition of RhAl on itself. The slab was cut from the crystal at rev-vdW-DF2's lattice (a = 2.990 Å), and is 6.4 Å thick, with its lowest 50% of atoms held and Al and Rh outermost. In rev-vdW-DF2 it had the lowest surface energy of 8 endings of 5 low-index faces that aren't polar, each in its smallest cell, at chemical potentials midway between those of the film's equilibria with its two neighbouring solids. In rev-vdW-DF2's tests of this slab with Cl, CO and an adatom, a finer k-mesh than the energies' moved an energy of adsorption by up to 0.04 eV (2.3%), a wider cell (where the site was the same) by 0.009 eV (0.5%), and more held layers by 0.06 eV (3.7%), where the percentages are of those energies' mean size.", "method": "Plane-wave PAW DFT. rev-vdW-DF2 made the structures and vibrations, from starts that learned potentials proposed, and r²SCAN+rVV10, optB88-vdW and RPBE are single points on those structures. optB88-vdW is close kin to rev-vdW-DF2, so their agreement shows little, and RPBE has no dispersion, so it binds large fragments too weakly. A star marks what is adsorbed. Each fragment is alone in its cell on a clean face, where a film that grows is crowded and rough. Energies are electronic, with no zero-point energy unless they say so. The slab is Al32Rh32, with its lowest 32 atoms held, in a cell of 1.01 nm² by 25 Å, with a dipole correction. Its k-mesh is 2×2 shifted for structures and 3×3 for energies, which are extrapolated from a Gaussian smearing of 0.2 eV. Each energy had a search for lower electronic states. rev-vdW-DF2's also tested for a magnet, and the other methods have spin only where it found one. Free molecules and solids were relaxed in rev-vdW-DF2 too, in cells and meshes of their own, and each method has one cutoff for them and the slab. Atoms count as bonded within 1.22 times the sum of their covalent radii plus 0.1 Å, and hollows of different stacking aren't told apart. Wavenumbers are with the slab held still, so by the reduced mass the stretch of a bond to one of its atoms is too low, by up to about half where that atom is much the lighter.", "search": "The learned potential PET-MAD relaxed 112 starts, which were made by docking it at random sites. It then tried 96 changes to the lowest. Another learned potential relaxed 144 more starts. DFT relaxed 4 of the proposed structures.", "known_errors": ["Against 9 binding energies of H, O and small molecules on Ru, Rh and Ir, derived from measurements, the mean absolute error was 0.33 eV (29% of the mean size) in rev-vdW-DF2, 0.49 (43%) in r²SCAN+rVV10, 0.33 (29%) in optB88-vdW and 0.29 (25%) in RPBE. In rev-vdW-DF2, all of them were too strong. RPBE's error is mostly that of NH₃ and two alkanes, which it binds too weakly or not at all. In rev-vdW-DF2, 7 differences between them of over 0.2 eV (0.61 on average) were 25% off, and 100% had the right sign. So rev-vdW-DF2 missed our pass mark (0.2 eV and 25%, with differences under 50% off and 85% right in sign). Trends between faces are barely tested. No measured case had a halogen, a precursor or a large ligand, or was on Mo or a compound.", "In all 26 whole reactions that were checked against tabulated enthalpies (of metal halides, carbonyls and RuO₄), all four methods put the way from the gaseous precursor to the film too far uphill, by a mean 1.6 to 1.9 eV a molecule (47% to 57% of the mean size). Their spread doesn't show this error, and how it's shared among the steps is unknown.", "A random 75 early fragments were searched again, about three times as hard and from another seed. In rev-vdW-DF2 that found a state over 0.1 eV lower (3% of a mean formation energy) in 6 of them, by at most 0.8 eV. The larger ones among them had had about 50 to 65 starts on PET-MAD, where later ones have 112."], "first_starts_that_became_something_else_on_PET-MAD": {"Rh(PF2)* + F*": 11, "Rh(PF)* + 2 F*": 8, "RhP* + 3 F*": 4, "Rh* + PF3*": 1}, "formation_energy_eV": {"reaction": "Rh(solid) + 3 HF(g) + PH3(g) → Rh(PF3)* + 3 H2(g)", "rev-vdW-DF2": -2.15, "r²SCAN+rVV10": -2.46, "optB88-vdW": -2.39, "RPBE": -1.52, "range": "0.94 eV, 44% of their mean size (0.31 eV without RPBE)", "signs": "agree"}, "in_rev-vdW-DF2": {"bonded": "Rh to 2 Al and 2 Rh", "bonds_to_the_slab_Å": {"Rh1–Al(s)": [2.37, 2.37], "Rh1–Rh(s)": [2.79, 2.86]}, "own_bonds_Å": {"Rh1–P3": 2.17, "F2–P3": 1.59, "P3–F4": 1.59, "P3–F5": 1.59}, "bader_charge_e": -0.96, "bader_charges_e": {"Rh1": -0.91, "F2": -0.81, "P3": 2.37, "F4": -0.81, "F5": -0.79}, "work_function_eV": {"clean": 5.05, "with_it": 5.3}, "d_band_centre_of_the_bonded_atoms_when_clean_eV": -1.61, "largest_move_of_a_slab_atom_Å": 0.12, "wavenumbers_cm-1": "27 40 42 81 123 126 193 198 259 331 348 487 782 791 797", "poses_and_their_eV_above_it_on_the_structures_mesh": [["Rh to 2 Al and 2 Rh", 0.0], ["Rh to 2 Al and 2 Rh; P to 1 Rh", 0.29]], "structure_Å": "Rh1 0.00 0.00 1.69; F2 -2.96 0.62 3.05; P3 -1.41 1.00 3.00; F4 -1.58 2.58 3.05; F5 -1.14 0.80 4.55; Al(s) 0.89 1.34 -0.04; Al(s) -0.96 -1.29 -0.04; Rh(s) 1.70 -1.20 -0.16; Rh(s) -1.79 1.26 -0.14"}, "run_times": ["a search for a fragment's poses with the learned potential PET-MAD (69 atoms): 346 s on 16 vCPUs (AMD EPYC).", "relaxations with a learned potential, and not DFT (69 atoms): 15 s on one shared H100.", "rev-vdW-DF2 relaxation of a slab, 5 runs (64 to 69 atoms): 21 to 75 s each on 16 vCPUs (AMD EPYC).", "rev-vdW-DF2 single point on a slab, with a search for lower electronic states, 3 runs (64 to 69 atoms): 12 to 234 s each on 16 vCPUs (AMD EPYC).", "r²SCAN+rVV10 single point on a slab, with a search for lower electronic states, 2 runs (64 to 69 atoms): 72 to 281 s each on 16 vCPUs (AMD EPYC, Intel Xeon).", "optB88-vdW single point on a slab, with a search for lower electronic states, 2 runs (64 to 69 atoms): 21 to 29 s each on 16 vCPUs (AMD EPYC).", "RPBE single point on a slab, with a search for lower electronic states, 2 runs (64 to 69 atoms): 18 to 23 s each on 16 vCPUs (AMD EPYC).", "rev-vdW-DF2 force constants of an adsorbate by finite differences in the DFT code (69 atoms): 302 s on 16 vCPUs (AMD EPYC)."]}